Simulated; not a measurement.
{"formula": "Sc6HfZr2", "space_group": "C2/m", "property": "orbital make-up of the electronic states", "method": {"name": "r²SCAN, with Löwdin's projections of the states", "program": "our DFT code", "known_error": "In our tests on 61 crystals, our DFT code and VASP agreed within 0.05 eV on a centre and 1 point on a share nine times in ten, but another choice of orbitals often changes a share by 10 to 60% of itself, and typically moves a centre by 0.1 eV, or by 0.3 for an early metal's d and 0.7 for a metal's p."}, "notes": ["Our DFT code projects the states on free atoms' orbitals, made orthogonal by Löwdin's method, and our own script averages over energy, so counts and shares are approximate.", "A shell's centre is the mean energy of the middle 80% of its filled states, over all its element's atoms, and its marks are the means around their 10% and 90% points. Its count includes its share of the bonds, so a formally empty shell has one too.", "Energies are from the Fermi level, and states are counted down to −17 eV. A shell may have gaps between its marks, so its centre is a mean and needn't be a level. Weight in a distant band can pull a mark far out, and the centre too.", "Densities of states are of both spins, and are converged to about 5%, except beside narrow peaks and in dips. Those at the Fermi level are averaged over about 0.1 eV, so beside a steep edge they take in its tail.", "The rest of the states lies in shells that aren't named, such as most elements' outer s, or in no orbital, as between the atoms. Most metals' empty p shells aren't projected on, so their neighbours' counts and shares take in part of that weight.", "The d shell of Sc is wide enough to take in part of the neighbours' states, so its weight in the filled states and at the Fermi level can be too high.", "These states are calculated without spin–orbit coupling, which would split Hf 5d."], "caution": "The crystal's structure or ground state is in some doubt; see the notes after the results.", "values": {"filled_shells": {"Sc 3d": {"electrons_per_atom": 1.8, "centre_eV": -0.9, "lower_mark_eV": -2.1, "upper_mark_eV": -0.2}, "Hf 5d": {"electrons_per_atom": 3.1, "centre_eV": -1.17, "lower_mark_eV": -2.4, "upper_mark_eV": -0.2}, "Zr 4d": {"electrons_per_atom": 3.2, "centre_eV": -1.14, "lower_mark_eV": -2.3, "upper_mark_eV": -0.2}}, "states_at_the_fermi_level_per_eV_per_atom": 1.16, "mean_states_per_eV_per_atom_in_ranges_from_the_fermi_level": {"−1.5 to 0 eV": 1.28, "−0.3 to 0 eV": 1.48, "0 to 0.3 eV": 0.91, "0 to 1.5 eV": 1.38}, "shares_at_the_fermi_level_percent": {"Sc 3d": 49, "Zr 4d": 23, "Hf 5d": 11, "the rest": 18}, "states_at_the_fermi_level_per_eV_per_atom_of_its_element": {"Sc 3d": 0.84, "Hf 5d": 1.15, "Zr 4d": 1.18}}, "structure": {"cell": {"a": 15.908, "b": 3.253, "c": 10.901, "beta": 129.62}, "sites": [["Sc", "4i", 0.0342, 0, 0.7421], ["Sc", "4i", 0.3005, 0, 0.9253], ["Sc", "4i", 0.3672, 0, 0.4085], ["Hf", "2a", 0, 0, 0], ["Zr", "4i", 0.3351, 0, 0.6697]], "relaxed_in": "r²SCAN", "starting_structure": "a calculated one from the Alexandria database"}, "ground_state": {"method": "r²SCAN", "program": "our DFT code", "energy_above_hull_meV_per_atom": 39, "magnetic_order": "ferromagnetic", "kind_of_order_is_decided_in_this_method": false}, "notes_on_the_results": {"notes": ["Within 1.5 eV of the Fermi level the density of states, per eV and atom and averaged over about 0.1 eV, is highest (1.88) at +1.25 eV. Within 1.5 eV of the Fermi level it is lowest (0.81) at the lower end of that range.", "The remaining notes are on the crystal's structure and ground state.", "The magnetic order is undecided, since the lowest states are too close to rank with confidence. DFT often gives a metal weak moments that the real one lacks, so this one's may not be real."]}, "run_times": {"this_property": ["Our DFT code, r²SCAN single point with density of states (9 atoms, 11×11×11 k-mesh, 21×21×21 k-mesh for the density of states, spin-polarised): 7.2 min on 16 vCPUs (AMD EPYC)."]}}